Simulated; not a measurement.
{"formula": "PdSi", "space_group": "P4/nmm", "property": "electric field gradients and quadrupole couplings", "method": {"name": "r²SCAN", "program": "our DFT code", "known_error": "In our tests on 74 crystals, 83 quadrupole couplings of various elements lay typically 10% from the measured ones, and within 25% four times in five, though small ones can be far off."}, "notes": ["The gradients are for atoms at rest. Vzz is the tensor's principal value of largest size. A coupling is the size of eQVzz/h, for the isotope's tabulated quadrupole moment Q (Stone, IAEA, INDC(NDS)-0833, 2021).", "The gradient at Pd is what is left of large parts that cancel. In our repeats of gradients over 0.3 × 10²¹ V/m² that passed our other checks, our DFT code's and VASP's sizes differed by over a quarter at 3 of 36 sites of Pd and 12 of 55 of Pt."], "caution": "Some of these results are doubtful; see the notes after them.", "values": {"sites": {"Pd": {"Vzz_1e21_V_per_m2": -4.3, "asymmetry": 0.0, "Vzz_axis": "along c (towards a neighbouring Si)", "isotope": "105Pd", "quadrupole_coupling_size_MHz": 68.6, "highest_NQR_line_MHz": 20.6}, "Si": {"Vzz_1e21_V_per_m2": -3.43, "asymmetry": 0.0}}}, "structure": {"origin_choice": 2, "cell": {"a": 3.376, "c": 4.985}, "sites": [["Pd", "2c", 0.25, 0.25, 0.1666], ["Si", "2c", 0.25, 0.25, 0.6577]], "relaxed_in": "r²SCAN", "starting_structure": "a calculated one from the Alexandria database"}, "ground_state": {"method": "r²SCAN", "program": "our DFT code", "energy_above_hull_meV_per_atom": 60, "magnetic_order": "none"}, "notes_on_the_results": {"notes": ["By Löwdin's projections, Pd's d orbitals hold 9.23 electrons, and dxy + dx²−y² − (dxz + dyz)/2 − dz² is +0.05, with z along the axis of Vzz. These counts move charge from anions to cations, so they compare only between sites with like neighbours, and to about 0.03 electron. A positive imbalance makes Vzz more positive, but uneven p orbitals, which aren't counted, often outweigh it.", "At Si, a coarser mesh of k-points may change the gradient by up to a quarter, or by 0.04 × 10²¹ V/m² where it is small.", "The remaining notes are on the crystal's structure and ground state.", "Another structure of this formula, a measured one (COD 1527349) in space group Pnma, lies 56 meV per atom below the crystal."]}, "run_times": {"this_property": ["Our DFT code, r²SCAN single point with electric field gradients (4 atoms, 17,280 k-points): 11 s on 16 vCPUs (AMD EPYC).", "Our DFT code, r²SCAN single point with electric field gradients (4 atoms, 6,936 k-points): 15 s on 4 vCPUs (AMD EPYC).", "Our DFT code, r²SCAN single point (4 atoms, 3,528 k-points): 14 s on 4 vCPUs (AMD EPYC).", "Together these used 4.9 vCPU-minutes."]}}